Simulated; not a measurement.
{"material": "Cr₃Ga on Si(111)", "family": "metallic compounds on silicon and germanium", "design": {"semiconductor": "Si", "face": "(111)", "contact": "Cr3Ga"}, "name": "Cr₃Ga on Si(111)", "semiconductor": "Si", "semiconductor_face": "(111)", "contact": "Cr3Ga", "contact_structure": "relaxed from COD 1524415", "contact_space_group": "Pm-3n", "spin": "none, so any magnetic order is left out", "terminating_element": null, "segregated_element": null, "method": "Periodic cells of alternating semiconductor and contact, each with two interfaces and its own orientation of the contact, which takes the strain. The learned potential PET-MAD chose each cell's endings and arrangement. Our DFT code then relaxed all but the semiconductor's middle in r²SCAN (PAW, 480 eV). A barrier joins r²SCAN's Fermi level to the bulk's HSE06 band edges through the electrostatic potential in that middle, with spin–orbit coupling in the valence edge. It and the interface energy are means of the cell's two interfaces. The interface energy is against the bulk semiconductor and the strained contact, whose strain energy is the learned potential's, at the chemical potentials given, which are in the middle of any range that is left free, and against the pure element for any added atoms. That with no reservoir has each cell at the potentials that favour it least, of those that the two crystals allow. A relaxation has settled once its forces are under 0.12 eV/Å and the next step promises under 0.03 eV, or once they are under 0.35 eV/Å and two steps have gained under 0.03 eV.", "check_against_measurements": {"summary": "This method failed its comparison with measurements on such contacts. Against published barriers of 12 compound contacts on Si and Ge, half of them sputtered nitrides and most with one reading, it was 0.30 eV off (root mean square). The difference between two contacts was 0.36 eV off, which is worse than the 0.26 eV of predicting none, and had the right sign in only 7 of 18 pairs that differ by 0.2 eV or more. Three of the nitrides, including the worst miss, had an amorphous layer at the interface, which the calculation lacks, but it fails without them too. SiGe and interface energies are unchecked. So these values are this method's, and aren't known to be a real contact's.", "properties": {}}, "notes": ["every interface is clean and at 0 K; the search lets the outer 3 to 4 Å of each crystal mix, which for a reactive metal can take up most or all of the contact, as that may be only 11 Å thick", "the search is short and can miss the lowest arrangement, and the barriers have no image lowering or band bending", "the k-mesh is shifted to leave out the zone's centre, so states at a band's very edge aren't sampled; a negative barrier means that the Fermi level lies in the band, and its size is rough", "VASP supplied the band edges' small steps from the k-mesh to the true extrema, and the spin–orbit shift"], "caution": "Some of these results are doubtful; see the notes after them.", "electron_barrier_eV": 0.35, "hole_barrier_eV": 0.77, "hse06_band_gap_eV": 1.12, "interface_energy_J_per_m2": 0.67, "interface_energy_with_no_reservoir_J_per_m2": 0.7, "values_are": "means over the cells", "cells_without_a_result": 0, "barrier_standard_error_eV": 0.14, "barrier_standard_error_is": "from the 0.14 eV by which such a contact's cells usually scatter", "chemical_potentials_against_the_elements_eV": {"Si": 0.0, "Cr": -0.03, "Ga": -0.1}, "cells": [{"contact_face": "(111)", "contact_strains_percent": [3.5, 3.5], "area_angstrom2": 38.4, "formula": "Cr32Ga9Si46", "electron_barrier_eV": 0.35, "hole_barrier_eV": 0.77, "interface_energy_J_per_m2": 0.67, "rough_electron_barriers_at_the_semiconductors_upper_and_lower_faces_from_the_field_in_its_middle_eV": [0.47, 0.22], "depth_of_the_deepest_atom_whose_bonding_differs_from_the_bulks_angstrom": 4.0, "k_mesh": [6, 6, 1], "largest_force_eV_per_angstrom": 0.149, "relaxation_settled": true, "thickest_mixed_layer_angstrom": 1.8, "contact_atoms": 41, "contact_atoms_over_3.6_angstrom_from_the_semiconductors": 23, "structure_from_the_learned_potential": {"lattice_angstrom": [[0.0, 6.662, 0.0], [-5.77, -3.331, 0.0], [-1.745, -1.104, 35.438]], "species": ["Ga", "Cr", "Cr", "Cr", "Ga", "Cr", "Cr", "Cr", "Ga", "Cr", "Cr", "Cr", "Si", "Si", "Si", "Si", "Si", "Cr", "Cr", "Si", "Si", "Si", "Si", "Si", "Si", "Si", "Si", "Si", "Si", "Si", "Si", "Si", "Si", "Si", "Si", "Si", "Si", "Si", "Si", "Si", "Si", "Si", "Si", "Si", "Si", "Si", "Si", "Si", "Si", "Si", "Si", "Si", "Si", "Si", "Si", "Si", "Si", "Si", "Si", "Si", "Cr", "Cr", "Cr", "Ga", "Cr", "Cr", "Cr", "Ga", "Cr", "Cr", "Cr", "Ga", "Cr", "Cr", "Cr", "Ga", "Cr", "Cr", "Cr", "Ga", "Cr", "Cr", "Cr", "Ga", "Cr", "Cr", "Cr"], "cartesian_positions_angstrom": [[-2.108, 3.331, -15.321], [-5.509, 0.87, -14.713], [-2.543, 0.848, -14.709], [-4.054, -1.718, -14.703], [-0.189, -0.014, -13.954], [-3.54, 2.526, -13.406], [-2.12, 4.986, -13.399], [-0.685, 2.484, -13.39], [-4.04, 0.004, -12.843], [-4.434, -2.446, -12.052], [-1.666, 0.925, -12.047], [-0.228, 4.844, -12.049], [-2.132, 3.341, -11.509], [-3.993, 1.869, -10.966], [-2.408, -1.008, -10.895], [-5.728, -0.784, -10.807], [-0.176, 6.564, -10.426], [-2.083, 1.417, -9.8], [-3.802, 4.198, -9.786], [-3.828, -0.01, -8.558], [-1.869, 3.367, -8.324], [-5.736, -3.304, -8.118], [-5.703, 1.066, -7.506], [-3.74, -2.127, -7.407], [-1.949, 1.118, -7.41], [-1.923, 1.11, -5.104], [-3.846, -2.221, -5.104], [0.0, 4.442, -5.104], [0.0, 2.221, -4.318], [-1.923, -1.11, -4.318], [-3.846, 2.221, -4.318], [0.0, 2.221, -1.963], [-1.923, -1.11, -1.963], [-3.846, 2.221, -1.963], [-3.846, 0.0, -1.178], [0.0, 6.662, -1.178], [-1.923, 3.331, -1.178], [-3.846, 0.0, 1.178], [0.0, 6.662, 1.178], [-1.923, 3.331, 1.178], [-1.923, 1.11, 1.963], [-3.846, -2.221, 1.963], [0.0, 4.442, 1.963], [-1.923, 1.11, 4.318], [-3.846, -2.221, 4.318], [0.0, 4.442, 4.318], [0.0, 2.221, 5.104], [-1.923, -1.11, 5.104], [-3.846, 2.221, 5.104], [-3.854, 2.219, 7.416], [-0.008, 2.219, 7.448], [-1.932, 5.549, 7.62], [-3.918, 0.05, 8.263], [-5.703, 3.358, 8.261], [-1.944, 3.248, 8.261], [-1.94, -1.103, 10.147], [-2.125, 3.015, 10.618], [-5.408, 3.332, 10.618], [-4.045, 0.326, 10.62], [-5.785, -1.108, 11.447], [-0.431, 4.67, 11.776], [-3.455, -1.969, 11.777], [-1.926, 0.64, 11.781], [-3.861, 2.227, 12.458], [-1.468, 3.085, 13.172], [-0.035, 0.533, 13.173], [-4.31, -0.276, 13.173], [-1.938, -1.11, 13.688], [-2.415, 1.364, 14.404], [-3.842, 3.903, 14.406], [-5.327, 1.402, 14.405], [-5.783, -1.105, 15.06], [-1.939, 3.871, 15.644], [-0.481, -0.265, 15.644], [-3.393, -0.264, 15.643], [-3.86, 2.222, 16.325], [-4.317, -1.962, 16.95], [-1.486, 1.379, 16.949], [-0.012, 3.92, 16.951], [-1.938, -1.106, 17.576], [-3.868, 0.525, 18.224], [-2.387, 3.069, 18.223], [-5.326, 3.078, 18.221], [-0.013, 2.22, 18.849], [-0.487, 4.71, 19.516], [-3.389, -1.94, 19.519], [-1.938, 0.566, 19.518]]}, "structure_relaxed_in_r2scan": {"lattice_angstrom": [[0.0, 6.662, 0.0], [-5.77, -3.331, 0.0], [-1.717, -1.102, 35.479]], "species": ["Ga", "Cr", "Cr", "Cr", "Ga", "Cr", "Cr", "Cr", "Ga", "Cr", "Cr", "Cr", "Si", "Si", "Si", "Si", "Si", "Cr", "Cr", "Si", "Si", "Si", "Si", "Si", "Si", "Si", "Si", "Si", "Si", "Si", "Si", "Si", "Si", "Si", "Si", "Si", "Si", "Si", "Si", "Si", "Si", "Si", "Si", "Si", "Si", "Si", "Si", "Si", "Si", "Si", "Si", "Si", "Si", "Si", "Si", "Si", "Si", "Si", "Si", "Si", "Cr", "Cr", "Cr", "Ga", "Cr", "Cr", "Cr", "Ga", "Cr", "Cr", "Cr", "Ga", "Cr", "Cr", "Cr", "Ga", "Cr", "Cr", "Cr", "Ga", "Cr", "Cr", "Cr", "Ga", "Cr", "Cr", "Cr"], "cartesian_positions_angstrom": [[-2.131, 3.339, -15.334], [-5.534, 0.854, -14.682], [-2.557, 0.83, -14.708], [-4.078, -1.697, -14.669], [-0.21, -0.028, -13.995], [-3.566, 2.521, -13.416], [-2.164, 5.003, -13.413], [-0.655, 2.482, -13.416], [-4.034, 0.024, -12.805], [-4.484, -2.484, -12.123], [-1.624, 0.902, -12.03], [-0.245, 4.867, -12.052], [-2.136, 3.337, -11.514], [-4.02, 1.915, -10.95], [-2.408, -1.026, -10.892], [-5.729, -0.811, -10.785], [-0.166, 6.597, -10.403], [-2.125, 1.456, -9.82], [-3.783, 4.22, -9.712], [-3.777, 0.005, -8.613], [-1.839, 3.347, -8.332], [-5.647, -3.312, -8.091], [-5.658, 1.042, -7.512], [-3.649, -2.094, -7.389], [-1.855, 1.075, -7.417], [-1.923, 1.11, -5.104], [-3.846, -2.221, -5.104], [0.0, 4.442, -5.104], [0.0, 2.221, -4.318], [-1.923, -1.11, -4.318], [-3.846, 2.221, -4.318], [0.0, 2.221, -1.963], [-1.923, -1.11, -1.963], [-3.846, 2.221, -1.963], [-3.846, 0.0, -1.178], [0.0, 6.662, -1.178], [-1.923, 3.331, -1.178], [-3.846, 0.0, 1.178], [0.0, 6.662, 1.178], [-1.923, 3.331, 1.178], [-1.923, 1.11, 1.963], [-3.846, -2.221, 1.963], [0.0, 4.442, 1.963], [-1.923, 1.11, 4.318], [-3.846, -2.221, 4.318], [0.0, 4.442, 4.318], [0.0, 2.221, 5.104], [-1.923, -1.11, 5.104], [-3.846, 2.221, 5.104], [-3.852, 2.219, 7.409], [-0.008, 2.215, 7.441], [-1.93, 5.549, 7.655], [-3.926, 0.052, 8.285], [-5.68, 3.364, 8.28], [-1.938, 3.23, 8.281], [-1.936, -1.095, 10.207], [-2.113, 3.061, 10.639], [-5.432, 3.326, 10.639], [-4.019, 0.311, 10.641], [-5.786, -1.101, 11.451], [-0.43, 4.661, 11.784], [-3.47, -1.938, 11.803], [-1.896, 0.64, 11.8], [-3.867, 2.216, 12.469], [-1.503, 3.059, 13.197], [-0.004, 0.522, 13.198], [-4.311, -0.262, 13.187], [-1.929, -1.109, 13.7], [-2.394, 1.357, 14.389], [-3.815, 3.907, 14.393], [-5.334, 1.401, 14.414], [-5.777, -1.116, 15.074], [-1.915, 3.885, 15.68], [-0.49, -0.269, 15.668], [-3.392, -0.291, 15.685], [-3.85, 2.221, 16.312], [-4.293, -1.955, 16.974], [-1.466, 1.37, 16.992], [-0.004, 3.908, 16.969], [-1.926, -1.116, 17.616], [-3.85, 0.536, 18.242], [-2.385, 3.054, 18.225], [-5.331, 3.065, 18.228], [0.001, 2.22, 18.894], [-0.451, 4.714, 19.54], [-3.378, -1.951, 19.544], [-1.944, 0.574, 19.528]]}}], "notes_on_the_results": {"notes": ["in its cell the two crystals have mixed, so the interface isn't abrupt: the barrier there is that of the mixed layer found, and not of the contact's own crystal and face, and the interface energy includes the heat of that reaction, as far as this thin cell and short search let it go"]}, "run_times": ["structure search with the learned potential PET-MAD, 2 runs (87 to 165 atoms): 636 to 649 s each on 16 vCPUs (AMD EPYC, Intel Xeon).", "r²SCAN relaxation in our DFT code (87 atoms): 114 s on 16 vCPUs (Intel Xeon).", "r²SCAN single point in our DFT code (87 atoms): 803 s on 16 vCPUs (Intel Xeon)."]}